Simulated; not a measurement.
{"formula": "La2RhAg", "space_group": "R-3m", "property": "relaxed structure and formation energy", "method": {"name": "r²SCAN", "program": "dft", "known_error": "On alloys and other crystals with few anions or none in our tests, it missed measured formation enthalpies by 0.05 eV per atom and volumes by 1.5% on average. Its competing phases and elements may have used any of our builds. Put on one zero, their energies agreed within 0.13 meV per atom in nine of ten, but about one magnetic run in fifty ended in another state."}, "notes": ["A learned potential took the relaxation's first steps, and DFT finished it. No distortion of lower symmetry was looked for, except any that an order of spins or orbitals brings, so the crystal may be unstable against one.", "The hull is built from a list of measured and predicted phases of these elements, in the same method. Most of those were relaxed by a learned potential and then loosely by DFT, which in a few left the potential's cell as it was.", "In our tests the cohesive energies of 22 transition metals missed by 0.4 eV per atom on average, and a compound carries its elements' errors in proportion.", "The states at the Fermi level are averaged over about 0.1 eV.", "The formation energy is relative to double hcp La, fcc Rh and fcc Ag."], "structure": {"cell": {"a": 4.198, "c": 22.475}, "sites": [["La", "6c", 0, 0, 0.2634], ["Rh", "3a", 0, 0, 0], ["Ag", "3b", 0, 0, 0.5]], "relaxed_in": "r²SCAN", "before_relaxation": {"source": "a calculated one from the Alexandria database", "space_group": "R-3m", "cell": {"a": 4.198, "c": 22.691}, "sites": [["La", "6c", 0, 0, 0.2634], ["Rh", "3a", 0, 0, 0], ["Ag", "3b", 0, 0, 0.5]]}}, "values": {"formation_energy_eV_per_atom": -0.502, "energy_above_hull_meV_per_atom": 63, "cohesive_energy_eV_per_atom": 4.54, "band_gap_eV": 0.0, "states_at_fermi_level_per_eV_per_atom": 0.38, "unenhanced_sommerfeld_coefficient_mJ_per_K2_per_mol_of_atoms": 0.9, "density_g_per_cm3": 7.1, "volume_Å3_per_atom": 28.58, "magnetic_order": "none", "dimensions_of_bonding": 3, "is_polar": false, "nearest_neighbours_Å": {"La–Rh": 2.89, "La–Ag": 3.26}, "neighbours": {"La": "3 Rh at 2.89 Å and 3 Ag at 3.26 Å", "Rh": "6 La at 2.89 Å [octahedron, angles 87 to 93°]", "Ag": "6 La at 3.26 Å [octahedron, angles 80 to 100°]"}, "shortest_distances_of_other_pairs_Å": {"La–La": 3.97}, "lowest_mixture_of_other_formulas": [{"formula": "LaAg2", "space_group": "Imma", "share_of_atoms": 0.375, "formation_energy_eV_per_atom": -0.3, "structure_is_from": "the Materials Project"}, {"formula": "La5Rh3", "space_group": "P-1", "share_of_atoms": 0.333, "formation_energy_eV_per_atom": -0.67, "structure_is_from": "Alexandria"}, {"formula": "La4Rh3", "space_group": "I-43d", "share_of_atoms": 0.292, "formation_energy_eV_per_atom": -0.736, "structure_is_from": "the Materials Project"}], "energy_above_that_mixture_meV_per_atom": 49}, "notes_on_the_results": {"notes": ["The crystal lies 63 meV per atom above another structure of this formula, one built by analogy with a form of La₂CoAg, in space group P2_1/m. That structure has a formation energy of −0.565 eV per atom and 26.7 Å³ per atom, and is listed with 8 atoms in its primitive cell. On its own mesh of k-points, that structure's gap is zero in r²SCAN.", "No lower state came from starting with parallel or opposed spins."]}, "run_times": {"relaxation_and_ground_state": ["The learned potential PET-MAD, first guess at the structure, which DFT may not use (4 atoms): 12 s on 4 vCPUs (AMD EPYC).", "r²SCAN single point, 9 runs: from 7 s (4 atoms, 338 k-points, light settings) to 26 s (8 atoms, 169 k-points, spin-polarised, light settings) on 4 vCPUs (Intel Xeon), summing to 2.2 min.", "r²SCAN single point, 2 runs (8 atoms, 196 k-points, spin-polarised, light settings): 17 to 18 s each on 16 vCPUs (Intel Xeon).", "r²SCAN relaxation (4 atoms, 392 k-points, 5 steps): 15 s on 4 vCPUs (Intel Xeon).", "r²SCAN relaxation (4 atoms, 2,048 k-points, 4 steps): 11 s on 16 vCPUs (Intel Xeon).", "r²SCAN single point with band energies (4 atoms, 400 k-points, bands at 213 k-points): 25 s on 4 vCPUs (Intel Xeon).", "Together these used 24 vCPU-minutes."]}}